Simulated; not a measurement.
{"formula": "BaSb2Se4", "space_group": "P2_1/c", "property": "point defect", "of": {"defect": "K on Ba's site", "site": ["Ba", "4e", 0.1572, 0.1913, 0.1053]}, "method": {"name": "HSE06 supercell at one k-point, with the atoms held where r²SCAN+rVV10 left them after a search in PBEsol, and corrected for its size", "program": "VASP 6.6.1, with our DFT code for the band gap and the permittivities, and pydefect 0.10.1 for the correction"}, "notes": ["This K has no valence electron left to give once the defect's charge is −1, so at +1 the further holes are on the host's atoms. Only the nearest neighbours are listed, so longer bonds may be left out.", "The remaining notes are on the crystal's structure and ground state.", "The gap in r²SCAN+rVV10 is typically 20 to 30% too narrow, by our tests."], "caution": "Some of these results are doubtful; see the notes after them.", "values": {"host_band_gap_eV": 1.64, "stable_charges": null, "transition_levels": [{"charges": "+1/-1", "above_valence_band_eV": null, "below_conduction_band_eV": null}]}, "structure": {"cell": {"a": 8.572, "b": 20.863, "c": 12.495, "beta": 132.21}, "sites": [["Ba", "4e", 0.1572, 0.1913, 0.1053], ["Ba", "4e", 0.3378, 0.7039, 0.8951], ["Sb", "4e", 0.0106, 0.5058, 0.3551], ["Sb", "4e", 0.1611, 0.6224, 0.1422], ["Sb", "4e", 0.3773, 0.1108, 0.882], ["Sb", "4e", 0.3956, 0.0347, 0.5936], ["Se", "4e", 0.0168, 0.0362, 0.6654], ["Se", "4e", 0.1906, 0.6454, 0.3595], ["Se", "4e", 0.2017, 0.2172, 0.8564], ["Se", "4e", 0.2321, 0.1553, 0.5717], ["Se", "4e", 0.2343, 0.5879, 0.6787], ["Se", "4e", 0.3174, 0.7301, 0.1461], ["Se", "4e", 0.3643, 0.0584, 0.0695], ["Se", "4e", 0.3978, 0.0758, 0.3967]], "relaxed_in": "r²SCAN+rVV10", "starting_structure": "a measured one from the Crystallography Open Database"}, "ground_state": {"method": "r²SCAN+rVV10", "program": "our DFT code", "energy_above_hull_meV_per_atom": 0, "magnetic_order": "none"}, "notes_on_the_results": {"notes": ["Charges from +1 to −1 were calculated, in a supercell of 112 atoms whose images lie 12.5 Å apart. There, at one mean-value k-point, away from Γ, VASP relaxed ten defect structures with PBEsol, and then, with r²SCAN+rVV10, the best at each charge that the defect held. A relaxation stops, often at its first step in the second functional, once it is predicted to gain under 4 meV more in the first or 8 meV in the second, and that gain is counted. One that runs out of steps may have up to 50 meV left. The size correction (after Kumagai and Oba) uses a static permittivity of 17 to 50 by axis. Of two sites it is on the one that is lowest at a charge of −1, by 0.12 eV in PBEsol. Its other charges were started only there, and on another site its levels may differ.", "VASP then ran HSE06 on two of the defect's structures and on the perfect cell, with the atoms held. Those are the states that were stable in r²SCAN or might become so, and the hybrid hasn't tested any other charge. The valence-band top is the perfect cell's highest level, moved by r²SCAN's step from its k-point to the true top, and the gap of 1.6 eV is HSE06's by our DFT code. These values leave out spin–orbit coupling, which narrows the ground state's gap by 0.07 eV.", "The study in r²SCAN has these doubts. At a charge of +1, but for the move of the valence-band top to HSE06's, holes are bound hardly more deeply than in the perfect crystal, if at all, and may lie on the host. So that charge isn't counted. Whether a charge more positive than −1 is stable isn't known, since that turns on an energy that this method can't give. The hybrid ran only on its structures, so a level beside a charge of +1 isn't settled here either.", "As the Fermi level rises through the gap, the defect's charge seems to go from +1 to −1. (+1/−1) isn't settled, and came out 0.09 eV above the valence-band top and 1.55 eV below the conduction-band bottom. It takes more than one electron at once, but there the charge 0 lies 0.06 eV higher by a hydrogen-like estimate, so near that a negative U isn't shown.", "Counting from the valence-band top, the study from r²SCAN+rVV10's energies, in the same gap, has (+1/−1) at 0.07 eV. Not all of that study's levels are settled.", "At a charge of −1, it has 9 Se at 3.38 to 3.61 Å, where Ba had 9 Se at 3.34 to 3.64 Å. At a charge of +1, it has 9 Se at 3.27 to 3.65 Å, where Ba had 9 Se at 3.34 to 3.64 Å, and two Se have formed a bond of 2.49 Å."], "on_the_method": {"known_error": "Only two deep acceptors' levels were checked, which were 0.06 and 0.13 eV deeper than measured."}}, "run_times": {"this_property": ["Our DFT code, r²SCAN single point, 2 runs (56 atoms): 21 s (8 k-points) and 43 s (24 k-points) on 16 vCPUs (AMD EPYC).", "Our DFT code, r²SCAN single point with band energies, 6 runs (56 atoms, 8 k-points): from 32 s (bands at 11 k-points) to 1.9 min (bands at 53 k-points) on 16 vCPUs (AMD EPYC), summing to 7.0 min.", "Our DFT code, r²SCAN single point with band energies (56 atoms, 16 k-points, bands at 4 k-points): 3.2 min on 4 vCPUs (Intel Xeon).", "Our DFT code, HSE06 single point with band energies (56 atoms, 4 k-points, bands at 3 k-points): 95 min on 32 vCPUs (Intel Xeon).", "Our DFT code, r²SCAN DFPT Γ-point phonons, permittivity and Born charges with their ground state (56 atoms, 12 k-points, further k-points of its own for the field's response): 17 min on 16 vCPUs (AMD EPYC).", "Our DFT code, r²SCAN DFPT Γ-point phonons with their ground state (56 atoms, 36 k-points): 32 s on one H100 GPU.", "pydefect, finite-size charge corrections, 17 runs: 2 to 7 s each on 4 vCPUs (AMD EPYC), summing to 55 s.", "Its runs, timed or not, include those on the perfect crystal, and the semilocal search for the defect's structures."]}}